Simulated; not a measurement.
{"formula": "Ir6ZnGa5", "space_group": "Immm", "property": "relaxed structure and formation energy", "method": {"name": "r²SCAN", "program": "our DFT code", "known_error": "On alloys and other crystals with few anions or none in our tests, it missed measured formation enthalpies by 0.05 eV per atom and volumes by 1.5% on average. Its competing phases and elements may have used any of our builds. Put on one zero, their energies agreed within 0.13 meV per atom in nine of ten, but about one magnetic run in fifty ended in another state."}, "notes": ["A learned potential took the relaxation's first steps, and DFT finished it. No distortion of lower symmetry was looked for, except any that an order of spins or orbitals brings, so the crystal may be unstable against one.", "The values with spin–orbit coupling rest on a further run, with no atom moved. All the others leave it out. In our tests on six compounds, our DFT code and VASP differed by 0.01 eV per atom on average in the coupling's effect on the formation energy.", "The hull is built from a list of measured and predicted phases of these elements, in the same method. Most of those were relaxed by a learned potential and then loosely by DFT, which in a few left the potential's cell as it was.", "In our tests the cohesive energies of 22 transition metals missed by 0.4 eV per atom on average, and a compound carries its elements' errors in proportion.", "The states at the Fermi level are averaged over about 0.1 eV.", "A label such as Ir1 counts that element's sites, in the structure's order.", "The formation energy is relative to fcc Ir, hcp Zn and α-Ga.", "Our list of phases has no other structure of this formula, so none was compared."], "structure": {"cell": {"a": 4.266, "b": 6.04, "c": 12.801}, "sites": [["Ir", "4g", 0, 0.2543, 0], ["Ir", "8l", 0, 0.248, 0.3316], ["Zn", "2b", 0, 0.5, 0.5], ["Ga", "2c", 0.5, 0.5, 0], ["Ga", "4i", 0, 0, 0.1632], ["Ga", "4j", 0.5, 0, 0.3329]], "relaxed_in": "r²SCAN", "before_relaxation": {"source": "a calculated one from the Alexandria database", "space_group": "Immm", "cell": {"a": 4.311, "b": 6.087, "c": 12.983}, "sites": [["Ir", "4g", 0, 0.2543, 0], ["Ir", "8l", 0, 0.248, 0.3315], ["Zn", "2b", 0, 0.5, 0.5], ["Ga", "2c", 0.5, 0.5, 0], ["Ga", "4i", 0, 0, 0.1631], ["Ga", "4j", 0.5, 0, 0.3329]]}}, "values": {"formation_energy_eV_per_atom": -0.45, "energy_above_hull_meV_per_atom": 0, "cohesive_energy_eV_per_atom": 5.32, "band_gap_eV": 0.0, "states_at_fermi_level_per_eV_per_atom": 0.15, "unenhanced_sommerfeld_coefficient_mJ_per_K2_per_mol_of_atoms": 0.35, "density_g_per_cm3": 15.78, "volume_Å3_per_atom": 13.74, "magnetic_order": "none", "formation_energy_with_spin_orbit_eV_per_atom": -0.423, "band_gap_with_spin_orbit_eV": 0.0, "states_at_fermi_level_with_spin_orbit_per_eV_per_atom": 0.12, "dimensions_of_bonding": 3, "is_polar": false, "nearest_neighbours_Å": {"Ir–Ga": 2.59, "Ir–Zn": 2.63}, "neighbours": {"Ir1": "6 Ga (2 at 2.59 and 4 at 2.60 Å), 2 Zn at 2.63 Å and 6 Ir (1 at 2.97, 4 at 3.03 and 1 at 3.07 Å)", "Ir2": "7 Ga (1 at 2.60, 2 at 2.61 and 4 at 2.62 Å), 1 Zn at 2.64 Å and 6 Ir at 2.99 to 3.04 Å", "Zn": "8 Ir (4 at 2.63 and 4 at 2.64 Å) and 6 Ga (4 at 2.99 and 2 at 3.02 Å)", "Ga1": "8 Ir (4 at 2.60 and 4 at 2.62 Å), 2 Zn at 3.02 Å and 4 Ga at 3.02 Å", "Ga2": "8 Ir (2 at 2.59 and 6 at 2.62 Å), 2 Zn at 2.99 Å and 4 Ga (2 at 3.02 and 2 at 3.04 Å)", "Ga3": "8 Ir (4 at 2.60 and 4 at 2.61 Å) and 6 Ga (4 at 3.02 and 2 at 3.04 Å)"}, "lowest_mixture_of_other_formulas": [{"formula": "Ir4ZnGa3", "space_group": "P4/mmm", "share_of_atoms": 0.667, "formation_energy_eV_per_atom": -0.448, "structure_is_from": "Alexandria"}, {"formula": "IrGa", "space_group": "C2/m", "share_of_atoms": 0.333, "formation_energy_eV_per_atom": -0.441, "structure_is_by_analogy": true}], "energy_above_that_mixture_meV_per_atom": -4}, "repeats": [{"of": "relaxation and ground state", "report": ["VASP relaxed Ir₆ZnGa₅ again in r²SCAN, from our DFT code's structure but with its own starting spins, with VASP's own PAW files and energies of the elements. Our DFT code's values are in brackets.", "It has space group Immm, with a = 4.268 Å (4.266 Å), b = 6.040 Å (6.040 Å), c = 12.807 Å (12.801 Å), and no atom shifted by more than 0.002 Å within the cell.", "Formation energy: −0.442 eV per atom (−0.450).", "Volume: 13.76 Å³ per atom (13.74).", "Gap: 0.00 eV (0.00)."], "run_times": {"this_calculation": ["The learned potential PET-OMat, finite-difference Hessian to precondition DFT's relaxation, 2 runs (12 atoms): 8 to 12 s each on 4 vCPUs."]}}], "notes_on_the_results": {"notes": ["The IrGa in the mixture lies 11 meV per atom below a measured form, which is in space group Pm-3m (COD 1523837).", "The relaxed crystal is itself among the listed phases, one from Alexandria.", "No lower state came from starting with parallel spins."]}, "run_times": {"relaxation_and_ground_state": ["The learned potential PET-MAD, first guess at the structure, which DFT may not use (12 atoms): 10 s on 4 vCPUs (AMD EPYC).", "Our DFT code, r²SCAN single point, 5 runs (12 atoms): from 15 s (192 k-points, spin-polarised, light settings) to 37 s (540 k-points) on 4 vCPUs, summing to 1.8 min.", "Our DFT code, r²SCAN relaxation (12 atoms, 240 k-points, 4 steps): 40 s on 4 vCPUs (Intel Xeon Platinum 8375C).", "Our DFT code, r²SCAN single point with band energies (12 atoms, 243 k-points, bands at 210 k-points): 26 s on 4 vCPUs (AMD EPYC 9R45).", "Our DFT code, r²SCAN single point with density of states (12 atoms, 135 k-points, 1,080-point k-mesh for the density of states): 60 s on 4 vCPUs (Intel Xeon Platinum 8259CL).", "Our DFT code, r²SCAN+SOC single point with density of states (12 atoms, 135 k-points, 1,080-point k-mesh for the density of states): 37 s on 16 vCPUs (Intel Xeon).", "Together these used 26 vCPU-minutes."]}}